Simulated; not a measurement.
{"formula": "Pt2HfO6", "space_group": "P-31m", "property": "refractive index and optical absorption", "method": {"name": "r²SCAN by independent particles, moved to HSE06's gap, without excitons, local fields, phonons or spin–orbit coupling", "program": "dft", "known_error": "In our tests on 54 crystals with direct gaps over 1.2 eV, it missed the refractive index measured below the gap by 3% on average, while Abbe numbers were about a quarter too high, and absorption near the edge was often only half the measured."}, "notes": ["If p, d or f levels of Pt form a band edge, spin–orbit coupling mixes them, which can brighten a weak or forbidden transition, though not one that parity forbids.", "If this gap lies between the filled and the empty d levels of Pt, excitations within that shell can absorb light far below it.", "The onsets share the error of HSE06's gap. We have no test on such crystals, and in our tests on nine compounds of Pd, Pt or Ir without moments, none an oxide, fluoride or chloride, HSE06 missed the measured gap by 0.3 eV on average, either way.", "The remaining notes are on the crystal's structure and ground state.", "In our tests on compounds of Rh, Ir, Pd, Pt or Au with oxygen or a halogen, the gap in r²SCAN was typically 30 to 50% narrower than HSE06's, which may itself be too wide.", "With spin–orbit coupling a gap in r²SCAN is usually too narrow, so it needn't be nearer the real one than the gap without."], "caution": "Some of these results are doubtful; see the notes after them.", "structure": {"cell": {"a": 5.187, "c": 4.394}, "sites": [["Pt", "2c", "1/3", "2/3", 0], ["Hf", "1b", 0, 0, 0.5], ["O", "6k", 0.3394, 0, 0.2384]], "relaxed_in": "r²SCAN", "starting_structure": "a calculated one from the Alexandria database"}, "values": {"refractive_index_at_long_wavelengths": 2.48, "electronic_permittivity": 6.14, "refractive_index_at_589_nm": 2.6, "refractive_index_at_589_nm_by_polarisation": {"across c": 2.66, "along c": 2.47}, "birefringence_at_long_wavelengths": 0.174, "birefringence_at_589_nm": 0.191, "abbe_number": 16, "onset_of_direct_absorption_at_1_per_μm_eV": 3.46, "onset_above_band_gap_eV": 0.17, "onset_of_direct_absorption_at_10_per_μm_eV": 3.63, "direct_absorption_at_589_nm_per_μm": 0, "efficiency_of_an_ideal_solar_cell_0.5_μm_thick_by_direct_absorption_percent": 1.4}, "ground_state": {"method": "r²SCAN", "program": "dft", "energy_above_hull_meV_per_atom": 69, "magnetic_order": "none"}, "notes_on_the_results": {"notes": ["Every transition is moved up by 1.32 eV, which makes the least direct gap 3.42 eV, as in HSE06. The band gap in HSE06 is 3.30 eV, and without phonons nothing is absorbed between the two.", "The transition across r²SCAN's least direct gap, at Γ, is weak: its Kane energy 2|p|²/m is 0.13 eV, as a mean over polarisations (0.00 across c and 0.39 along c). Several states lie at each end, and the Kane energy is summed over those at one end. The first transition at that point whose mean Kane energy is 1 eV or more lies 2.03 eV higher.", "The polarisations' onsets lie close together: their spread, from where one reaches 1 per μm to where all do, is 0.06 eV.", "Up to 10 eV, the mean ε₂, smoothed by 0.1 eV, has peaks of 5.3 at 4.5 eV, 10 at 6.9 eV and 11 at 7.7 eV.", "Spin–orbit coupling, which is left out, narrows the least direct gap by 0.26 eV, and may move the onsets by as much."]}, "run_times": {"this_property": ["HSE06 single point with band energies (9 atoms, 96 k-points, bands at 3 k-points): 15 s on 16 vCPUs (AMD EPYC).", "r²SCAN single point with independent-particle optics, 2 runs (9 atoms, 192 k-points): 9 s (1 k-point for the optics, 28 empty bands) and 2.8 min (40 empty bands, k·p interpolation between the k-points) on 4 vCPUs (AMD EPYC).", "Together these used 16 vCPU-minutes."]}}